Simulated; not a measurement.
{"formula": "TiCu2", "space_group": "I4/mmm", "property": "plasma frequency and Fermi velocity", "method": {"name": "r²SCAN", "program": "The DFT code and BoltzTraP2 26.3.1", "known_error": "In our tests on 28 metals, its plasma frequencies missed the measured ones by 13% in the median and were mostly too high, most of all in the magnets Fe and FeSn, at 1.7 and 2.6 times the measured."}, "notes": ["BoltzTraP2 interpolated the bands from 594 irreducible k-points. The sums over the Fermi surface are at 300 K, without spin–orbit coupling. The plasma frequency is Drude's, unscreened. All electrons are taken to have one mean free path λ, which isn't calculated. Correlations that make electrons heavier are left out.", "These are the figures of the magnetic order that is given, and can change much with that order.", "The remaining notes are on the crystal's structure and ground state.", "r²SCAN can give a metal moments that are too large, or that the real one lacks, and can choose the wrong order."], "structure": {"cell": {"a": 3.131, "c": 8.075}, "sites": [["Ti", "2a", 0, 0, 0], ["Cu", "4e", 0, 0, 0.3264]], "relaxed_in": "r²SCAN", "starting_structure": "a calculated one from the Alexandria database"}, "values": {"plasma_frequency_eV": 2.88, "rms_fermi_velocity_1e5_m_per_s": 3.7, "resistivity_times_mean_free_path_1e-16_ohm_m2": 22.4, "lowest_plasma_frequency_eV": 2.05, "highest_plasma_frequency_eV": 3.21, "resistivity_times_mean_free_path_along_best_axis_1e-16_ohm_m2": 17.6, "resistivity_times_mean_free_path_along_worst_axis_1e-16_ohm_m2": 48.7}, "ground_state": {"method": "r²SCAN", "program": "dft", "energy_above_hull_meV_per_atom": 11, "magnetic_order": "antiferromagnetic"}, "notes_on_the_results": {"notes": ["The plasma frequency is 3.21 eV in the ab plane and 2.05 along c, with a root mean square of 2.88. On their own k-mesh, these sums have 0.31 states per eV and atom at the Fermi level.", "The resistivity times λ is 17.6 × 10⁻¹⁶ Ω m² in the ab plane and 48.7 along c, with a harmonic mean of 22.4.", "The remaining notes are on the crystal's structure and ground state.", "The crystal lies 11 meV per atom above another structure of this formula, one from the Materials Project in space group Cmcm."]}, "run_times": {"this_property": ["r²SCAN single point with band energies, 5 runs (6 atoms, 2,700 k-points, spin-polarised): from 10 s (bands at 243 k-points) to 36 s (bands at 320 k-points) on 16 vCPUs, summing to 94 s.", "BoltzTraP2, band interpolation and Boltzmann transport, 3 runs (6 atoms, 10 bands): from 6 s (105 irreducible k-points) to 7 s (594 irreducible k-points) on 4 vCPUs (AMD EPYC), summing to 19 s.", "Together these used 26 vCPU-minutes."]}}